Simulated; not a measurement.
{"formula": "CaICl", "space_group": "Pnma", "property": "Bader charges", "method": {"name": "r²SCAN+rVV10, with Bader's analysis of the density", "program": "our DFT code", "known_error": "In our tests on over 100 crystals, our DFT code's and VASP's mean charges of an element differed by 0.01 e in the median, and by about 0.3 e at most, in perchlorates, where our DFT code's match a calculation with all the electrons."}, "notes": ["A Bader charge is not an oxidation state: in a salt it's usually smaller, and in an alloy it also counts how the atoms share the space.", "Our own script averages the atoms' charges, and gives any maximum of the density on a bond between two like atoms of a non-metal or metalloid to those atoms.", "The values leave out spin–orbit coupling.", "The remaining notes are on the crystal's structure and ground state.", "The gap of a halide in r²SCAN+rVV10 is typically 25 to 35% too narrow, by our tests.", "With spin–orbit coupling a gap in r²SCAN+rVV10 is usually too narrow, so it needn't be nearer the real one than the gap without."], "values": {"mean_charges_e": {"Ca": 1.56, "I": -0.75, "Cl": -0.81}, "mean_basin_volumes_Å3": {"Ca": 13.9, "I": 53.2, "Cl": 34.4}}, "structure": {"cell": {"a": 7.325, "b": 4.313, "c": 12.986}, "sites": [["Ca", "4c", 0.2375, 0.25, 0.0027], ["I", "4c", 0.0849, 0.25, 0.3583], ["Cl", "4c", 0.4133, 0.25, 0.6014]], "relaxed_in": "r²SCAN+rVV10", "starting_structure": "a calculated one from the Alexandria database"}, "ground_state": {"method": "r²SCAN+rVV10", "program": "our DFT code", "energy_above_hull_meV_per_atom": 21, "magnetic_order": "none"}, "run_times": {"this_property": ["Our DFT code, r²SCAN+rVV10 single point with Bader charges (12 atoms, 135 k-points): 13 s on 16 vCPUs (Intel Xeon)."]}}